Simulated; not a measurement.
{"formula": "Ca2B6O11", "space_group": "P2_1/c", "property": "orbital make-up of the electronic states", "method": {"name": "r²SCAN, with Löwdin's projections of the states", "program": "our DFT code", "known_error": "In our tests on 61 crystals, our DFT code and VASP agreed within 0.05 eV on a centre and 1 point on a share nine times in ten, but another choice of orbitals often changes a share by 10 to 60% of itself, and typically moves a centre by 0.1 eV, or by 0.3 for an early metal's d and 0.7 for a metal's p."}, "notes": ["Our DFT code projects the states on free atoms' orbitals, made orthogonal by Löwdin's method, and our own script averages over energy, so counts and shares are approximate.", "A shell's centre is the mean energy of the middle 80% of its filled states, over all its element's atoms, and its marks are the means around their 10% and 90% points. Its count includes its share of the bonds, so a formally empty shell has one too.", "What a shell has below the lowest energy that is counted, as in the 2s bands of N, O and F, is left out, so its count can be short.", "Energies are from the valence-band top, and states are counted down to −12 eV. A shell may have gaps between its marks, so its centre is a mean and needn't be a level. Weight in a distant band can pull a mark far out, and the centre too.", "The shares of the highest filled and the lowest empty state are means over any states that are degenerate with them. Those within 0.3 eV can differ, since a flatter band nearby can outweigh that state.", "The empty d shell of Ca is projected on for the shares, and not for the counts.", "The d shell of Ca is wide enough to take in part of the neighbours' states, so its weight in the filled states can be too high.", "The remaining notes are on the crystal's structure and ground state.", "The gap in r²SCAN is typically 20 to 30% too narrow, by our tests."], "caution": "Some of these results are doubtful; see the notes after them.", "values": {"filled_shells": {"B 2p": {"electrons_per_atom": 1.1, "centre_eV": -5.57, "lower_mark_eV": -7.8, "upper_mark_eV": -2.7}, "O 2p": {"electrons_per_atom": 5.0, "centre_eV": -3.31, "lower_mark_eV": -7.5, "upper_mark_eV": -0.8}}, "shares_within_0.3_eV_of_the_valence_band_top_percent": {"O 2p": 96, "Ca 3d": 1, "B 2p": 1, "the rest": 1}, "shares_within_0.3_eV_of_the_conduction_band_bottom_percent": {"Ca 3d": 17, "B 2p": 4, "O 2p": 3, "the rest": 76}, "shares_of_the_highest_filled_state_percent": {"O 2p": 97, "Ca 3d": 1, "B 2p": 1, "the rest": 1}, "shares_of_the_lowest_empty_state_percent": {"Ca 3d": 13, "B 2p": 2, "O 2p": 2, "the rest": 83}}, "structure": {"cell": {"a": 8.568, "b": 10.724, "c": 8.631, "beta": 111.31}, "sites": [["Ca", "4e", 0.0251, 0.0085, 0.2814], ["Ca", "4e", 0.4157, 0.1615, 0.6406], ["B", "4e", 0.0092, 0.2495, 0.9881], ["B", "4e", 0.196, 0.237, 0.3073], ["B", "4e", 0.24, 0.6157, 0.6212], ["B", "4e", 0.2852, 0.6554, 0.1006], ["B", "4e", 0.287, 0.0635, 0.9599], ["B", "4e", 0.4163, 0.08, 0.267], ["O", "4e", 0.0709, 0.1988, 0.1543], ["O", "4e", 0.0803, 0.6527, 0.6261], ["O", "4e", 0.1142, 0.6351, 0.0287], ["O", "4e", 0.1437, 0.195, 0.4448], ["O", "4e", 0.2199, 0.5506, 0.463], ["O", "4e", 0.2239, 0.1241, 0.8075], ["O", "4e", 0.326, 0.5352, 0.7647], ["O", "4e", 0.3458, 0.7264, 0.6376], ["O", "4e", 0.362, 0.1803, 0.3462], ["O", "4e", 0.3983, 0.5582, 0.1378], ["O", "4e", 0.3997, 0.1189, 0.0959]], "relaxed_in": "r²SCAN", "starting_structure": "a calculated one from the Materials Project"}, "ground_state": {"method": "r²SCAN", "program": "our DFT code", "energy_above_hull_meV_per_atom": 0, "magnetic_order": "none"}, "notes_on_the_results": {"notes": ["The rest of the states lies in shells that aren't named, such as most elements' outer s, or in no orbital, as between the atoms. At the conduction-band bottom it is so large that the named shells are a poor description. Most metals' empty p shells aren't projected on, so their neighbours' counts and shares take in part of that weight."]}, "run_times": {"this_property": ["Our DFT code, r²SCAN single point with density of states, 2 runs (76 atoms, 36 k-points, 294-point k-mesh for the density of states): 4.1 to 4.5 min each on 16 vCPUs (AMD EPYC).", "Of these, the runs added for the analysis of the shells (methods run: r²SCAN) used 71 vCPU-minutes.", "Of these, the runs added for the analysis of the band edges (methods run: r²SCAN) used 65 vCPU-minutes.", "A calculation may also rest on runs that weren't added for it."]}}